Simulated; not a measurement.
{"formula": "Li6WO6", "space_group": "R-3", "property": "orbital make-up of the electronic states", "method": {"name": "r²SCAN, with Löwdin's projections of the states", "program": "our DFT code", "known_error": "In our tests on 61 crystals, our DFT code and VASP agreed within 0.05 eV on a centre and 1 point on a share nine times in ten, but another choice of orbitals often changes a share by 10 to 60% of itself, and typically moves a centre by 0.1 eV, or by 0.3 for an early metal's d and 0.7 for a metal's p."}, "notes": ["Our DFT code projects the states on free atoms' orbitals, made orthogonal by Löwdin's method, and our own script averages over energy, so counts and shares are approximate.", "A shell's centre is the mean energy of the middle 80% of its filled states, over all its element's atoms, and its marks are the means around their 10% and 90% points. Its count includes its share of the bonds, so a formally empty shell has one too.", "What a shell has below the lowest energy that is counted, as in the 2s bands of N, O and F, is left out, so its count can be short.", "Energies are from the valence-band top, and states are counted down to −12 eV. A shell may have gaps between its marks, so its centre is a mean and needn't be a level. Weight in a distant band can pull a mark far out, and the centre too.", "The shares of the highest filled and the lowest empty state are means over any states that are degenerate with them. Those within 0.3 eV can differ, since a flatter band nearby can outweigh that state.", "The rest of the states lies in shells that aren't named, such as most elements' outer s, or in no orbital, as between the atoms. Most metals' empty p shells aren't projected on, so their neighbours' counts and shares take in part of that weight.", "These states are calculated without spin–orbit coupling, which would split W 5d.", "The remaining notes are on the crystal's structure and ground state.", "In a wide-gap oxide of Ti, V, Nb, Ta, Mo or W, the gap in r²SCAN is typically 0 to 15% below the measured edge of absorption, by our tests."], "structure": {"cell": {"a": 7.805, "c": 6.94}, "sites": [["Li", "18f", 0.0301, 0.2659, 0.6742], ["W", "3a", 0, 0, 0], ["O", "18f", 0.0601, 0.2256, 0.1594]], "relaxed_in": "r²SCAN", "starting_structure": "a calculated one from the Open Quantum Materials Database"}, "values": {"filled_shells": {"W 5d": {"electrons_per_atom": 3.1, "centre_eV": -4.05, "lower_mark_eV": -4.5, "upper_mark_eV": -3.2}, "O 2p": {"electrons_per_atom": 5.2, "centre_eV": -1.86, "lower_mark_eV": -4.2, "upper_mark_eV": -0.3}}, "shares_within_0.3_eV_of_the_valence_band_top_percent": {"O 2p": 98, "the rest": 2}, "shares_within_0.3_eV_of_the_conduction_band_bottom_percent": {"W 5d": 61, "O 2p": 27, "the rest": 13}, "shares_of_the_highest_filled_state_percent": {"O 2p": 99, "the rest": 1}, "shares_of_the_lowest_empty_state_percent": {"W 5d": 57, "O 2p": 20, "the rest": 22}}, "ground_state": {"method": "r²SCAN", "program": "our DFT code", "energy_above_hull_meV_per_atom": 0, "magnetic_order": "none"}, "run_times": {"this_property": ["Our DFT code, r²SCAN single point with density of states (13 atoms, 5×5×5 k-mesh, 12×12×12 k-mesh for the density of states): 15 s on 16 vCPUs (Intel Xeon)."]}}